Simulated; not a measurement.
{"material": "A free film of rock salt (Fm-3m) ZnO with (110) faces, 9 layers of cations thick, at its crystal's own lattice, bare", "series": ["A free film of rock salt (Fm-3m) ZnO with (110) faces, at its crystal's own lattice, bare. What changes is the thickness.", "A free film of a compound in the phase rock salt (Fm-3m) with (110) faces, 9 layers of cations thick, at its crystal's own lattice, bare. What changes is the compound."], "method": "Plane-wave PAW DFT in VASP 6.6.1, with static nuclei and a 600 eV cutoff, on a neutral periodic film of Zn9O9 with 14 Å of vacuum and a dipole correction. It was cut from the crystal's r²SCAN+rVV10 structure (indexed on a cell of 4.259, 4.259 and 4.259 Å at 90.0°, 90.0° and 90.0°), with a face of 3.012 × 4.259 Å at 90.0°. Energies are on a 3×4 k-mesh that is shifted off Γ. Levels are on a 6×4 one with Γ, which can miss a band's edge, and so are HSE06's energies, as differences from r²SCAN+rVV10's. One-shot HSE06 is HSE06's energy and levels on r²SCAN+rVV10's orbitals, without self-consistency. There is no vibrational energy, substrate or electrode. The learned potential PET-MAD, with an electrostatic term of ours, relaxed 129 arrangements of a face on 1 cut between the layers of cations, with the inside held, and then 26 whole films. With its steps, r²SCAN+rVV10 relaxed 1 structure. No larger cell was searched, and no other phase unless the film fell into it. Every atom was free, with no symmetry. The other functionals' values are single points on that structure and on its crystal's. By our own marks, a film keeps its phase if at most a twentieth of its middle layers' bonds break, as few are new, and as vectors they lie within 0.35 Å of the crystal's on average. A bond that moves by over 1.2 Å counts as broken.", "known_errors": ["r²SCAN+rVV10's bare surface energies, as means over Wulff shapes, against 17 measured on oxides, nearly all by calorimetry on powders: 28% off on average (our mark is 25%), and 7 are too large in size; the changes between them are 79% off (mark 50%), and 37 of 49 go the right way. This missed our marks. The measurements disagree too: monoclinic ZrO2 has 3.45 J/m² by its heat of solution (Radha et al., 2009), and 1.93 by that of adsorbing water (Drazin and Castro, 2015).", "r²SCAN+rVV10's shifts of the outer atoms, against 18 from diffraction on TiO2, Al2O3, MgO and ZnO: 64% off on average (our mark is 40%), and 12 are too large in size; 16 of 18 have the right sign. This missed our marks.", "The crystals' ionisation energies in HSE06, one-shot or self-consistent, against 9 from photoemission on oxides and GaN: 7% off on average (our mark is 10%), and 3 are too large in size; the changes between them are 71% off (mark 50%), and 24 of 27 go the right way. This missed our marks.", "A search with twice the effort, from another seed, found a lower form, by over 0.02 J/m², in 0 of 40 bare films that keep their phase. The largest gain was 0.00 J/m², or 0% of their mean surface energy.", "The records give the forms so found, but a film with no such start may have missed as much.", "In PBEsol, Quantum ESPRESSO's energies for each area differ from VASP's by 1.1% on average, in 82 of our bare films.", "On average over the 27 of our bare ZnO films that had both, one-shot HSE06 differs from self-consistent HSE06 by 0.4% in the energy for each area, +0.32 eV (+5.0%) in the ionisation energy and +0.09 eV (+3.4%) in the gap."], "thickness_at_the_crystal's_density_nm": 1.36, "r²SCAN+rVV10_phase": "Of the 30 bonds that its middle has as cut, it has broken 0, and it has made 0 new. As vectors they lie 0.03 Å from the crystal's. The coordination there is 6.0. So it keeps its phase.", "energies": {"about": "The film's energy over that of its crystal, for the area of its two faces, so it's their mean.", "surface_energy_J_per_m2": {"r²SCAN+rVV10": 2.022, "r²SCAN": 1.761, "PBEsol": 1.612, "LDA": 1.835, "one-shot HSE06": 1.636, "HSE06": 1.619, "spread_as_percent_of_the_main_value": 20}, "the_compound's_usual_phase": "wurtzite (P6₃mc)", "the_film's_energy_over_that_phase's_crystal_meV_per_cation": {"r²SCAN+rVV10": 507.8, "r²SCAN": 516.7, "PBEsol": 513.2, "LDA": 543.2, "one-shot HSE06": 547.8, "HSE06": 553.6}, "its_own_crystal's_part_of_that_meV_per_cation": {"r²SCAN+rVV10": 148.0, "r²SCAN": 203.3, "PBEsol": 226.5, "LDA": 216.6, "one-shot HSE06": 256.7, "HSE06": 265.5}}, "r²SCAN+rVV10_stress": {"about": "The film's stress beyond its crystal's, as the mean of its two faces. It's positive where a face would shrink, and x is along the cell's first axis.", "surface_stress_N_per_m": {"xx": -2.38, "yy": 6.92, "xy": 0.01}}, "levels_eV": {"the_top's_vacuum_over_the_bottom's": {"r²SCAN+rVV10": 0.0, "r²SCAN": 0.0, "PBEsol": 0.0, "LDA": 0.0, "HSE06": 0.0}, "about_the_edges": "Against the vacuum beside each face. The film's own edges are its last filled and first empty levels, wherever in the film they lie. The crystal's edges are those of the bulk, placed by the mean potential at the middle layers' cations, so they leave out surface states and confinement.", "the_film's_own_edges": {"r²SCAN+rVV10": {"top": {"ionisation_energy": 5.24, "electron_affinity": 4.76}, "bottom": {"ionisation_energy": 5.24, "electron_affinity": 4.76}, "gap": 0.49}, "one-shot HSE06": {"top": {"ionisation_energy": 6.24, "electron_affinity": 4.5}, "bottom": {"ionisation_energy": 6.24, "electron_affinity": 4.51}, "gap": 1.73}, "HSE06": {"top": {"ionisation_energy": 5.81, "electron_affinity": 4.2}, "bottom": {"ionisation_energy": 5.81, "electron_affinity": 4.2}, "gap": 1.61}}, "the_crystal's_edges": {"r²SCAN+rVV10": {"top": {"ionisation_energy": 5.59, "electron_affinity": 4.03}, "bottom": {"ionisation_energy": 5.59, "electron_affinity": 4.03}, "gap": 1.56}, "one-shot HSE06": {"top": {"ionisation_energy": 6.6, "electron_affinity": 3.82}, "bottom": {"ionisation_energy": 6.6, "electron_affinity": 3.82}, "gap": 2.78}, "HSE06": {"top": {"ionisation_energy": 6.14, "electron_affinity": 3.39}, "bottom": {"ionisation_energy": 6.14, "electron_affinity": 3.4}, "gap": 2.75}}}, "r²SCAN+rVV10_structure": {"about": "Coordinations are Hoppe's effective ones, with their weighted bond lengths. An anion's charge is Bader's, with its hydrogens'. A face's anions are those down to 1.2 Å under its outer layer of cations.", "space_group_within_0.05_A": "Pmmm", "its_cut_leaves_two_like_faces": true, "the_crystal": {"coordination": 6.0, "bond_A": 2.13, "bader_charge_e": 1.32, "anions": ["1 O on 6 cations at 2.13 Å, -1.32 e"]}, "layers_of_cations_from_the_top": {"coordination": [3.9, 5.8, 6.0, 6.0, 6.0, 6.0, 6.0, 5.8, 3.9], "bond_A": [2.073, 2.105, 2.134, 2.127, 2.131, 2.127, 2.134, 2.105, 2.073], "bader_charge_e": [1.23, 1.3, 1.32, 1.32, 1.32, 1.32, 1.32, 1.3, 1.23]}, "spacings_between_them_A": [1.293, 1.634, 1.46, 1.521, 1.521, 1.46, 1.634, 1.293], "their_changes_from_the_crystal's_percent": [-14.2, 8.5, -3.1, 1.0, 1.0, -3.0, 8.5, -14.2], "each_face's_anions_and_any_foreign_ones_inside": {"top": ["1 O on 4 cations at 2.08 Å, -1.23 e"], "bottom": ["1 O on 4 cations at 2.08 Å, -1.23 e"]}, "cell_A": [[3.012, 0.0, 0.0], [0.0, 4.259, 0.0], [0.0, 0.0, 25.9]], "fractional_positions": {"O": "0.9995 0.4988 0.7305; 0.4997 0.9987 0.6756; 0.9997 0.4988 0.6159; 0.4999 0.9988 0.5583; 0.0002 0.4989 0.5000; 0.5002 0.9990 0.4417; 0.0003 0.4991 0.3841; 0.5003 0.9994 0.3244; 0.0000 0.4996 0.2695", "Zn": "0.9995 0.9981 0.7281; 0.4993 0.4984 0.6782; 0.9992 0.9985 0.6151; 0.4997 0.4986 0.5587; 0.9999 0.9986 0.5000; 0.5002 0.4987 0.4413; 0.0000 0.9988 0.3849; 0.4998 0.4993 0.3218; 0.0002 0.9996 0.2719"}}, "run_times": ["a crystal's r²SCAN+rVV10 relaxation in VASP, with steps from PET-MAD, 2 runs (2 to 4 atoms): 198 to 283 s each on 8 vCPUs (AMD EPYC).", "a search of the faces with the learned potential PET-MAD, 2 runs (18 atoms): 60 to 61 s each on 16 vCPUs (AMD EPYC).", "a film's r²SCAN+rVV10 relaxation in VASP, with steps from PET-MAD (18 atoms): 233 s on 16 vCPUs (AMD EPYC).", "a film's single points in VASP, in r²SCAN+rVV10, r²SCAN, PBEsol and the LDA, with Bader's charges by critic2 (18 atoms): 314 s on 16 vCPUs (AMD EPYC).", "a film's one-shot HSE06 single point in VASP, after one in r²SCAN+rVV10 (18 atoms): 655 s on 16 vCPUs (Intel Xeon).", "a film's HSE06 single point in VASP, after one in r²SCAN+rVV10 (18 atoms): 3,227 s on 32 vCPUs (Intel Xeon).", "a crystal's single points in VASP, in r²SCAN+rVV10, r²SCAN, PBEsol and the LDA, with Bader's charges by critic2, 3 runs (2 to 4 atoms): 131 to 258 s each on 8 vCPUs (AMD EPYC).", "a crystal's one-shot HSE06 single point in VASP, after one in r²SCAN+rVV10, 3 runs (2 to 4 atoms): 216 to 370 s each on 8 vCPUs (AMD EPYC, Intel Xeon).", "a crystal's HSE06 single point in VASP, after one in r²SCAN+rVV10 (2 atoms): 2,120 s on 16 vCPUs (AMD EPYC).", "a crystal's HSE06 single point in VASP, after one in r²SCAN+rVV10, 2 runs (2 to 4 atoms): 2,383 to 2,392 s each on 32 vCPUs (AMD EPYC)."]}